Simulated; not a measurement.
{"formula": "LiPoO2Br", "space_group": "P2_1/m", "property": "electric field gradients and quadrupole couplings", "method": {"name": "r²SCAN", "program": "dft", "known_error": "In our tests on 74 crystals, 83 quadrupole couplings of various elements lay typically 10% from the measured ones, and within 25% four times in five, though small ones can be far off."}, "notes": ["The gradients are for atoms at rest. Vzz is the tensor's principal value of largest size. A coupling is the size of eQVzz/h, for the isotope's tabulated quadrupole moment Q (Stone, IAEA, INDC(NDS)-0833, 2021). A site's number counts its element's sites in the structure's order.", "Spin–orbit coupling is left out, which can move the gradients at and beside Po. In our tests it moved some heavy elements' by next to nothing, and Bi's in Bi₂Se₃ by over half.", "We haven't compared a gradient at Po with measurement, so the known error doesn't cover it.", "The remaining notes are on the crystal's structure and ground state.", "Nearly all the compounds of Po from which the hull is built are copies of like elements' compounds, so a missing competing phase is likelier than usual.", "Without spin–orbit coupling, the gap in r²SCAN of a compound of Pb, Bi or Po can be far wider than the real one, as it is in PbTe and Bi₂Te₃.", "With spin–orbit coupling a gap in r²SCAN is usually too narrow, so it needn't be nearer the real one than the gap without."], "structure": {"cell": {"a": 6.346, "b": 4.103, "c": 7.192, "beta": 89.46}, "sites": [["Li", "2e", 0.0676, 0.25, 0.3847], ["Po", "2e", 0.19, 0.25, 0.8767], ["O", "2e", 0.0254, 0.25, 0.6485], ["O", "2e", 0.9352, 0.25, 0.0838], ["Br", "2e", 0.4725, 0.25, 0.2684]], "relaxed_in": "r²SCAN", "starting_structure": "a guess, made by putting other elements into another crystal's structure, with its cell estimated from like compounds, by learned potentials and a fit to DFT's volumes"}, "values": {"sites": {"Li": {"Vzz_1e21_V_per_m2": 0.21, "asymmetry": 0.08, "isotope": "7Li", "quadrupole_coupling_size_MHz": 0.204, "highest_NQR_line_MHz": 0.102}, "Po": {"Vzz_1e21_V_per_m2": -93.3, "asymmetry": 0.25}, "O1": {"Vzz_1e21_V_per_m2": 10.7, "asymmetry": 0.05, "isotope": "17O", "quadrupole_coupling_size_MHz": 6.61, "highest_NQR_line_MHz": 1.98}, "O2": {"Vzz_1e21_V_per_m2": -7.57, "asymmetry": 0.14, "isotope": "17O", "quadrupole_coupling_size_MHz": 4.68, "highest_NQR_line_MHz": 1.4}, "Br": {"Vzz_1e21_V_per_m2": -6.46, "asymmetry": 0.78, "Vzz_axis": "at 87° to its shortest bond (to Li)", "isotope": "79Br", "quadrupole_coupling_size_MHz": 48.2, "highest_NQR_line_MHz": 26.5}}}, "ground_state": {"method": "r²SCAN", "program": "dft", "energy_above_hull_meV_per_atom": 0, "magnetic_order": "none"}, "notes_on_the_results": {"notes": ["By Löwdin's projections, Br's p orbital along the axis of Vzz holds 1.90 electrons, and the two across it 1.83 each on average. These counts move charge from anions to cations, so they compare only between sites with like neighbours, and to about 0.03 electron. In our tests an imbalance of under 0.2 electron followed the gradient poorly."]}, "run_times": {"this_property": ["r²SCAN single point with electric field gradients (10 atoms, 216 k-points): 23 s on 4 vCPUs (Intel Xeon).", "r²SCAN single point (10 atoms, 216 k-points): 47 s on 4 vCPUs (Intel Xeon).", "Together these used 4.7 vCPU-minutes."]}}